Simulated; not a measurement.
{"formula": "LaTeF", "space_group": "P-6m2", "property": "piezoelectric response", "method": {"name": "r²SCAN, from the Berry phases and stresses of strained cells, the Born charges and the vibrations at Γ, at 0 K", "program": "dft", "known_error": "In our tests of r²SCAN on three crystals like wurtzite, d₃₃ was 2 to 20% from the measured one, and a soft crystal's coefficients, or those whose electrons' and atoms' parts largely cancel, can be much further off."}, "notes": ["The coefficients are the independent ones of one domain, in Voigt's notation, with x along a and y in the plane of a and b. e is for a held strain, and d for a free crystal. Both change sign in the inverted crystal.", "The values leave out spin–orbit coupling.", "The remaining notes are on the crystal's structure and ground state.", "With spin–orbit coupling a gap in r²SCAN is usually too narrow, so it needn't be nearer the real one than the gap without."], "values": {"largest_longitudinal_e_C_per_m2": 0.28, "largest_longitudinal_d_pC_per_N": 4.0, "largest_shear_d_pC_per_N": 8.0, "size_of_hydrostatic_d_pC_per_N": 0.0, "largest_longitudinal_g_mV_m_per_N": 27.6, "largest_thickness_coupling_k2_percent": 0.4, "largest_shear_thickness_coupling_k2_percent": 1.5, "largest_clamped_film_e31f_C_per_m2": 0.41, "largest_harvesting_figure_GPa": 1.2, "e_C_per_m2": {"e22": -0.28}, "d_pC_per_N": {"d22": -4.0}, "elastic_constants_GPa": {"C11": 134, "C12": 65.1, "C13": 36.7, "C33": 123, "C44": 38.8}}, "structure": {"cell": {"a": 4.307, "c": 4.554}, "sites": [["La", "1a", 0, 0, 0], ["Te", "1d", "1/3", "2/3", 0.5], ["F", "1e", "2/3", "1/3", 0]], "relaxed_in": "r²SCAN", "starting_structure": "a calculated one from the Alexandria database"}, "ground_state": {"method": "r²SCAN", "program": "dft", "energy_above_hull_meV_per_atom": 0, "magnetic_order": "none"}, "notes_on_the_results": {"notes": ["The longitudinal e is largest in size along the lattice's [1 −1 0], at −0.28 C/m². Of that, −0.32 comes from the electrons with the atoms held, and +0.04 from the atoms' shifts.", "A plate's most nearly longitudinal thickness vibration has a coupling k² of up to 0.4%, with the plate's normal along the lattice's [1 −1 0]. Along it, the static permittivity with the cell held is 16.2, and the stiffness against stretching is 134 GPa. A shear thickness vibration's k² is up to 1.5%, with the normal along a. Its motion is along (x, y, z) = (0.00, 1.00, 0.00), with an e of 0.28 C/m² in size and a stiffness at zero field of 34.6 GPa. The static permittivity along that normal is 16.2.", "In a film that its substrate holds in the plane, the transverse coefficient e₃₁,f, which is the charge on its faces for a stretch in the plane, is up to 0.41 C/m² in size, with the film's normal along the lattice's [1 −1 0]. With that normal, e₃₁,f is +0.41 C/m² for a stretch along (x, y, z) = (0.50, 0.87, 0.00), against +0.08 for one across that. Of the +0.41, +0.48 comes from the electrons with the atoms held, and −0.07 from the atoms' shifts, to which the vibration at 112 cm⁻¹ (54% Te and 46% La, by kinetic energy) gives −0.04. The harvesting figure e₃₁,f²/ε is up to 1.2 GPa, with the normal along the lattice's [1 −1 0], where the film's relative permittivity is 16.2.", "In size, the largest longitudinal d is 4.0 pC/N, along the lattice's [1 −1 0]. The largest voltage coefficient g of a plate with electrodes on its faces, which is d over the free crystal's permittivity, both along its normal, is 27.6 mV m/N, along the lattice's [1 −1 0]. The largest shear coefficient of any cut is 8.0 pC/N in size, with the field along a, and the shear in a plane that contains the field. The crystal isn't polar, so an equal pressure on all sides gives no polarisation.", "The remaining notes are on the crystal's structure and ground state.", "At its size, the gap in r²SCAN is typically 20 to 40% too narrow, by our tests, and can be under half the real one."]}, "run_times": {"this_property": ["r²SCAN DFPT Γ-point phonons, permittivity and Born charges with their ground state (3 atoms, 7×7×7 k-mesh, 11×11×11 k-mesh for the density and further k-points of its own for the field's response): 23 s on 4 vCPUs (AMD EPYC).", "r²SCAN single point with Berry-phase polarisation, 5 runs (3 atoms, 8×8×8 k-mesh): 4 to 9 s each on 4 vCPUs (AMD EPYC), summing to 28 s.", "Together these used 3.4 vCPU-minutes."]}}